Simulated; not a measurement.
{"step": "CNH2* → NH2* + C*", "face": "CoSi₂(110)", "about": "Part of a network of reactions for the thermal atomic layer deposition of CoSi2 on itself. The slab was cut from the crystal at rev-vdW-DF2's lattice (a = 5.349 Å), and is 7.6 Å thick, with its lowest 60% of atoms held and Co and Si outermost. In rev-vdW-DF2 its surface energy is 16% above that of the lowest face that was tried, (111), at chemical potentials midway between those of the film's equilibria with its two neighbouring solids. In rev-vdW-DF2's tests of this slab with Cl, CO and an adatom, a finer k-mesh than the energies' moved an energy of adsorption by up to 0.03 eV (1.8%), a wider cell (where the site was the same) by 0.02 eV (1.3%), and more held layers by 0.03 eV (1.8%), where the percentages are of those energies' mean size.", "method": "Plane-wave PAW DFT in our DFT code. rev-vdW-DF2 made the structures and vibrations, from starts that learned potentials proposed, and r²SCAN+rVV10, optB88-vdW and RPBE are single points on those structures. optB88-vdW is close kin to rev-vdW-DF2, so their agreement shows little, and RPBE has no dispersion, so it binds large fragments too weakly. A star marks what is adsorbed. Each fragment is alone in its cell on a clean face, where a film that grows is crowded and rough. Energies are electronic, with no zero-point energy unless they say so. The slab is Co30Si60, with its lowest 54 atoms held, in a cell of 1.21 nm² by 22.5 Å, with a dipole correction. Its k-mesh is 2×2 shifted for structures and 3×3 shifted for energies, which are extrapolated from a Gaussian smearing of 0.2 eV. Each energy had a search for lower electronic states. rev-vdW-DF2's also tested for a magnet, and the other methods have spin only where it found one. Wavenumbers are with the slab held still, so by the reduced mass the stretch of a bond to one of its atoms is too low, by up to about half where that atom is much the lighter. Reactants and products are each at their lowest found, and apart, from runs that aren't among those timed here. Atoms count as bonded within 1.22 times the sum of their covalent radii plus 0.1 Å, and hollows of different stacking aren't told apart.", "search": "The learned potential PET-MAD began 18 scans and 40 guesses with the bonds half made, and refined the lowest, which it also tried at 24 other places. Another learned potential climbed from 32 copies of the lowest tops. DFT tried 3 of the lowest paths, and a lower one may exist. Moves between sites and conformers are taken to be faster than the step. One calculator jumped between all these structures, which is the likely cause of any warning on its trajectory's energy.", "known_errors": ["Against 15 barriers of small molecules on Ru, Rh, Ir and NiAl, derived from measurements (three are those of functionals that match molecular beams, one of them RPBE), the mean absolute error was 0.41 eV (46% of the mean size) in rev-vdW-DF2, 0.50 (55%) in r²SCAN+rVV10, 0.35 (39%) in optB88-vdW and 0.16 (18%) in RPBE. On average rev-vdW-DF2 put the 7 from the gas 0.56 eV (77%) too low, the 5 splittings on the surface 0.29 eV (31%) too low and the 3 recombinations 0.28 eV (22%) too high. In rev-vdW-DF2, 29 differences between them of over 0.2 eV (0.87 on average) were 58% off, and 86% had the right sign. So rev-vdW-DF2 missed our pass mark (0.2 eV and 25%, with differences under 50% off and 85% right in sign). RPBE met it. Trends between faces are barely tested. No measured case had a halogen, a precursor or a large ligand, or was on Mo or a silicide.", "A random 162 steps were searched again on PET-MAD alone, about three times as hard and from another seed. In rev-vdW-DF2 its top was over 0.1 eV lower (about 14% of a typical barrier) in 24, and that much higher in 11. Only 10 of the lower ones were converged saddles that lead to the products, and those were at most 0.5 eV lower.", "As a test of the program alone, VASP made r²SCAN+rVV10 single points on the same structures for 1099 steps of smaller fragments without spin. Its barriers differed from our DFT code's by a mean 0.004 eV (0.6% of their mean size), and by at most 0.03."], "outcome": "The top is a saddle that was converged on DFT's forces, with a negative curvature along its mode. DFT relaxations from its two sides gave the structures before and after it. Those could stop at 0.05 eV/Å, so either may be a shelf and no true minimum.", "top_above_the_reactants_eV": {"rev-vdW-DF2": 1.49, "r²SCAN+rVV10": 1.38, "optB88-vdW": 1.53, "RPBE": 1.58, "range": "0.20 eV, 13% of their mean size (0.15 eV without RPBE)"}, "reaction_energy_eV": {"rev-vdW-DF2": -0.33, "r²SCAN+rVV10": -0.57, "optB88-vdW": -0.34, "RPBE": -0.21, "range": "0.36 eV, 99% of their mean size (0.24 eV without RPBE)", "signs": "agree"}, "rates": {"about": "By transition-state theory, at kT/h over the highest in free energy of the top and the two sides, with no tunnelling, diffusion or count of equivalent paths. Where two fragments meet, a constant is per site, and is to be multiplied by both coverages. The adsorbate's atoms vibrate harmonically on a rigid slab, with imaginary modes and those under 50 cm⁻¹ raised to that, which understates the entropy of what is loosely bound.", "°C": [200, 300, 400], "forward": {"rev-vdW-DF2_zero_point_change_to_the_top_eV": -0.07, "rev-vdW-DF2_prefactor_over_the_top_at_300_°C_per_s": "2.5e+12", "log10_rate_constant_per_s": {"rev-vdW-DF2": [-2.7, -0.1, 1.8], "r²SCAN+rVV10": [-1.5, 0.9, 2.7], "optB88-vdW": [-3.2, -0.4, 1.5], "RPBE": [-3.7, -0.9, 1.1], "range": [2.2, 1.8, 1.6], "range_without_RPBE": [1.7, 1.3, 1.2]}}, "backward": {"rev-vdW-DF2_zero_point_change_to_the_top_eV": -0.04, "rev-vdW-DF2_prefactor_over_the_top_at_300_°C_per_s": "7.6e+12", "log10_rate_constant_per_s": {"rev-vdW-DF2": [-6.1, -2.8, -0.4], "r²SCAN+rVV10": [-7.5, -3.9, -1.4], "optB88-vdW": [-6.7, -3.2, -0.8], "RPBE": [-5.8, -2.5, -0.2], "range": [1.7, 1.4, 1.2], "range_without_RPBE": [1.4, 1.1, 1.0]}}}, "in_rev-vdW-DF2": {"apart": {"CNH2*": "C to 1 Co and 1 Si", "C*": "C to 2 Co and 2 Si", "NH2*": "N to 2 Si"}, "along_the_path": {"before": {"eV_against_the_top_on_the_structures_mesh": -1.2, "parting_C1–N2_Å": 1.4, "bonded": "C to 2 Co and 2 Si"}, "top": {"eV_against_the_top_on_the_structures_mesh": 0.0, "parting_C1–N2_Å": 1.91, "bonded": "C to 2 Co and 2 Si; N to 1 Si"}, "after": {"eV_against_the_top_on_the_structures_mesh": -2.02, "parting_C1–N2_Å": 3.05, "bonded": "C to 2 Co and 2 Si; N to 2 Si"}}, "at_the_top": {"bonds_to_the_slab_Å": {"C1–Si(s)": [1.82, 1.83], "C1–Co(s)": [1.94, 1.94], "N2–Si(s)": [1.86]}, "own_bonds_Å": {"N2–H3": 1.03, "N2–H4": 1.03}, "bader_charge_e": -2.04, "bader_charges_e": {"C1": -1.64, "N2": -1.18, "H3": 0.39, "H4": 0.39}, "work_function_eV": {"clean": 5.09, "with_it": 4.51}, "d_band_centre_of_the_bonded_atoms_when_clean_eV": -1.17, "largest_move_of_a_slab_atom_Å": 0.41, "wavenumbers_cm-1": "346i 158 362 473 485 630 680 724 772 1468 3313 3448", "structure_Å": "C1 0.00 0.00 0.79; N2 1.44 0.51 1.92; H3 1.27 1.36 2.47; H4 1.84 -0.26 2.47; Co(s) 0.58 -1.68 -0.01; Co(s) -0.61 1.66 -0.01; Si(s) 1.58 0.56 0.07; Si(s) -1.59 -0.58 0.08"}}, "run_times": ["a search for a fragment's poses with the learned potential PET-MAD (94 atoms): 241 s on 16 vCPUs (AMD EPYC).", "a search for a step's saddles with the learned potential PET-MAD (94 atoms): 2,089 s on 16 vCPUs (Intel Xeon).", "rev-vdW-DF2 search for a saddle and its ends in our DFT code, with the learned potential PET-MAD choosing the steps, 2 runs (94 atoms): 508 to 594 s each on 16 vCPUs (AMD EPYC).", "rev-vdW-DF2 relaxation of a slab in our DFT code (90 atoms): 25 s on 16 vCPUs (AMD EPYC).", "rev-vdW-DF2 single point on a slab in our DFT code, with a search for lower electronic states, 3 runs (90 to 94 atoms): 28 to 496 s each on 16 vCPUs (AMD EPYC, Intel Xeon).", "r²SCAN+rVV10 single point on a slab in our DFT code, with a search for lower electronic states, 2 runs (90 to 94 atoms): 205 to 234 s each on 16 vCPUs (Intel Xeon).", "optB88-vdW single point on a slab in our DFT code, with a search for lower electronic states, 2 runs (90 to 94 atoms): 46 to 65 s each on 16 vCPUs (AMD EPYC, Intel Xeon).", "RPBE single point on a slab in our DFT code, with a search for lower electronic states, 2 runs (90 to 94 atoms): 49 to 50 s each on 16 vCPUs (AMD EPYC, Intel Xeon).", "searches for saddles and their ends with a learned potential, and not DFT (94 atoms): 21 s on one shared H100.", "rev-vdW-DF2 force constants of an adsorbate by finite differences in our DFT code (94 atoms): 347 s on 16 vCPUs (AMD EPYC)."]}